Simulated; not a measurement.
{"formula": "Sr6Y2Ga4O15", "space_group": "C2", "property": "relaxed structure and formation energy", "method": {"name": "r²SCAN", "program": "dft", "known_error": "On oxides and halides in our tests, it missed measured formation enthalpies by 0.07 eV per atom and volumes by 1% on average. Its competing phases and elements may have used any of our builds. Put on one zero, their energies agreed within 0.13 meV per atom in nine of ten, but about one magnetic run in fifty ended in another state."}, "notes": ["A learned potential took the relaxation's first steps, and DFT finished it. No distortion of lower symmetry was looked for, except any that an order of spins or orbitals brings, so the crystal may be unstable against one.", "The hull is built from a list of measured and predicted phases of these elements, in the same method. Most of those were relaxed by a learned potential and then loosely by DFT, which in a few left the potential's cell as it was.", "In our tests the cohesive energies of 22 transition metals missed by 0.4 eV per atom on average, and a compound carries its elements' errors in proportion.", "A label such as Sr1 counts that element's sites, in the structure's order.", "Our list of phases has no other structure of this formula, so none was compared.", "The gap in r²SCAN is typically 20 to 30% too narrow, by our tests."], "values": {"formation_energy_eV_per_atom": -2.898, "energy_above_hull_meV_per_atom": 0, "cohesive_energy_eV_per_atom": 5.6, "band_gap_eV": 4.24, "gap_is_direct": true, "least_direct_gap_eV": 4.24, "density_g_per_cm3": 5.05, "volume_Å3_per_atom": 14.9, "magnetic_order": "none", "dimensions_of_bonding": 3, "is_polar": true, "nearest_neighbours_Å": {"Ga–O": 1.81, "Y–O": 2.2, "Sr–O": 2.37}, "neighbours": {"Sr1": "8 O (5 at 2.44 to 2.67 and 3 at 3.10 to 3.14 Å) [2 more O at 3.50 Å]", "Sr2": "8 O at 2.50 to 2.97 Å", "Sr3": "9 O at 2.51 to 3.20 Å [1 more O at 3.70 Å]", "Sr4": "9 O at 2.37 to 3.15 Å and 1 Ga at 3.15 Å [1 more O at 3.63 Å]", "Y": "6 O at 2.20 to 2.30 Å [YO₆ octahedron, angles 83 to 105°]", "Ga1 and Ga2": "4 O at 1.81 to 1.87 Å [GaO₄, with angles of 99 to 133°]", "O1": "2 Ga at 1.86 Å (169° apart) and 4 Sr (1 at 2.67, 2 at 2.82 and 1 at 3.14 Å)", "O2": "1 Ga at 1.82 Å, 1 Y at 2.26 Å and 2 Sr at 2.50 and 2.54 Å", "O3": "1 Ga at 1.81 Å and 3 Sr (1 at 2.37, 1 at 2.63 and 1 at 2.68 Å)", "O4 and O7": "1 Ga at 1.87 Å, 1 Y at 2.20 to 2.28 Å and 4 Sr at 2.54 to 3.15 Å", "O5": "1 Ga at 1.84 Å, 1 Y at 2.30 Å and 3 Sr (1 at 2.44, 1 at 2.67 and 1 at 3.20 Å)", "O6": "1 Ga at 1.84 Å, 1 Y at 2.23 Å and 4 Sr at 2.86 to 2.97 Å", "O8": "1 Ga at 1.85 Å, 1 Y at 2.21 Å and 4 Sr (2 at 2.51 to 2.65 and 2 at 3.13 to 3.14 Å)"}, "shortest_distances_of_other_pairs_Å": {"Sr–Y": 3.38, "Sr–Sr": 3.67, "Y–Ga": 3.68, "Ga–Ga": 3.7}, "lowest_mixture_of_other_formulas": [{"formula": "Sr2Ga2O5", "space_group": "Pbca", "share_of_atoms": 0.5, "formation_energy_eV_per_atom": -2.596, "structure_is_from": "the Materials Project"}, {"formula": "SrY2O4", "space_group": "Pnma", "share_of_atoms": 0.259, "formation_energy_eV_per_atom": -3.626, "structure_is_from": "the Materials Project"}, {"formula": "Sr4Ga2O7", "space_group": "P2_1/c", "share_of_atoms": 0.241, "formation_energy_eV_per_atom": -2.713, "structure_is_by_analogy": true}], "energy_above_that_mixture_meV_per_atom": -7}, "structure": {"cell": {"a": 17.705, "b": 5.808, "c": 7.825, "beta": 90.61}, "sites": [["Sr", "2a", 0, 0, 0], ["Sr", "2b", 0, 0.9406, 0.5], ["Sr", "4c", 0.1581, 0.5839, 0.97], ["Sr", "4c", 0.1764, 0.562, 0.503], ["Y", "4c", 0.1569, 0.0553, 0.2458], ["Ga", "4c", 0.0124, 0.51, 0.2348], ["Ga", "4c", 0.1898, 0.0695, 0.7585], ["O", "2a", 0, 0.5402, 0], ["O", "4c", 0.0404, 0.2116, 0.2696], ["O", "4c", 0.0738, 0.6372, 0.6862], ["O", "4c", 0.0919, 0.718, 0.2659], ["O", "4c", 0.1356, 0.0378, 0.9558], ["O", "4c", 0.1631, 0.0563, 0.5302], ["O", "4c", 0.2331, 0.3515, 0.2222], ["O", "4c", 0.2378, 0.3517, 0.7705]], "relaxed_in": "r²SCAN", "before_relaxation": {"source": "a guess, made by putting other elements into another crystal's structure, and relaxing or resizing it with learned potentials", "space_group": "C2", "cell": {"a": 17.757, "b": 5.819, "c": 7.82, "beta": 90.56}, "sites": [["Sr", "2a", 0, 0, 0], ["Sr", "2b", 0, 0.934, 0.5], ["Sr", "4c", 0.1558, 0.5766, 0.9689], ["Sr", "4c", 0.1756, 0.5497, 0.5006], ["Y", "4c", 0.1578, 0.0474, 0.245], ["Ga", "4c", 0.013, 0.5041, 0.2362], ["Ga", "4c", 0.1912, 0.0624, 0.7596], ["O", "2a", 0, 0.526, 0], ["O", "4c", 0.0415, 0.2067, 0.272], ["O", "4c", 0.0731, 0.6297, 0.6837], ["O", "4c", 0.0916, 0.7139, 0.2645], ["O", "4c", 0.1353, 0.0263, 0.9543], ["O", "4c", 0.1654, 0.0467, 0.5301], ["O", "4c", 0.2307, 0.3494, 0.218], ["O", "4c", 0.2365, 0.3483, 0.7704]]}}, "notes_on_the_results": {"notes": ["Through its 8 to 9 O, each Sr shares faces with 2 to 5 Sr, 1 to 2 Y and 0 to 1 Ga, edges with 0 to 4 Sr, 0 to 2 Y and 2 to 5 Ga, and corners with 4 to 9 Sr and 0 to 4 Ga. Through its 6 O, Y shares faces with 5 Sr, edges with 3 Sr, and corners with 6 Ga. Through its 4 O, Ga1 shares edges with 5 Sr, and corners with 3 Sr, 2 Y and 1 Ga (Ga–O–Ga 169°). Through its 4 O, Ga2 shares a face with 1 Sr, edges with 5 Sr, and corners with 2 Sr and 4 Y.", "The formation energy is relative to fcc Sr (ferromagnetic in r²SCAN, unlike the real metal; the moments lower that metal by about 8 meV per Sr atom), hcp Y (ferromagnetic in r²SCAN, unlike the real metal; the moments lower that metal by about 40 meV per Y atom), α-Ga and O₂ molecules.", "The relaxed crystal is itself among the listed phases, one built by analogy with a form of Sr₆Y₂Al₄O₁₅.", "No moments survive from a start with parallel spins.", "The band gap is direct, at Γ."]}, "run_times": {"relaxation_and_ground_state": ["The learned potential PET-MAD, first guess at the structure, which DFT may not use (27 atoms): 15 s on 4 vCPUs (AMD EPYC).", "r²SCAN single point, 2 runs (27 atoms): 18 s (24 k-points, spin-polarised) and 24 s (120 k-points) on 16 vCPUs (AMD EPYC).", "r²SCAN relaxation (27 atoms, 24 k-points, 5 steps): 16 s on 16 vCPUs (AMD EPYC).", "r²SCAN single point with band energies (27 atoms, 24 k-points, bands at 62 k-points): 33 s on 16 vCPUs (AMD EPYC).", "r²SCAN single point with band energies (27 atoms, 24 k-points, bands at 5 k-points): 30 s on 4 vCPUs (AMD EPYC).", "Together these used 27 vCPU-minutes."]}}